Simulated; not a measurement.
{"formula": "K5Na3I8", "space_group": "R-3m", "property": "relaxed structure and formation energy", "method": {"name": "r²SCAN+rVV10", "program": "our DFT code"}, "notes": ["A learned potential took the relaxation's first steps, and DFT finished it. No distortion of lower symmetry was looked for, except any that an order of spins or orbitals brings, so the crystal may be unstable against one.", "The values with spin–orbit coupling rest on a further run, with no atom moved. All the others leave it out. In our tests on six compounds, our DFT code and VASP differed by 0.01 eV per atom on average in the coupling's effect on the formation energy.", "The hull is built from a list of measured and predicted phases of these elements, in the same method. Most of those were relaxed by a learned potential and then loosely by DFT, which in a few left the potential's cell as it was.", "A label such as K1 counts that element's sites, in the structure's order.", "The formation energy is relative to bcc K, bcc Na and solid I₂.", "Our list of phases has no other structure of this formula, so none was compared.", "The gap of a halide in r²SCAN+rVV10 is typically 25 to 35% too narrow, by our tests.", "With spin–orbit coupling a gap in r²SCAN+rVV10 is usually too narrow, so it needn't be nearer the real one than the gap without."], "values": {"formation_energy_eV_per_atom": -1.597, "energy_above_hull_meV_per_atom": 13, "cohesive_energy_eV_per_atom": 2.82, "band_gap_eV": 4.43, "gap_is_direct": true, "least_direct_gap_eV": 4.43, "density_g_per_cm3": 3.4, "volume_Å3_per_atom": 39.05, "magnetic_order": "none", "formation_energy_with_spin_orbit_eV_per_atom": -1.583, "band_gap_with_spin_orbit_eV": 4.1, "least_direct_gap_with_spin_orbit_eV": 4.1, "dimensions_of_bonding": 3, "is_polar": false, "nearest_neighbours_Å": {"Na–I": 3.28, "K–I": 3.4}, "neighbours": {"K1": "6 I at 3.40 Å [KI₆ octahedron, angles 86 to 94°]", "K2": "6 I at 3.40 Å [KI₆ octahedron, angles 86 to 94°]", "K3": "6 I (2 at 3.50 and 4 at 3.51 Å) [KI₆ octahedron, angles 86 to 94°]", "Na": "6 I (4 at 3.28 and 2 at 3.29 Å) [NaI₆ octahedron, angles 86 to 94°]", "I1": "3 Na at 3.29 Å and 3 K at 3.50 Å", "I2": "2 Na at 3.28 Å and 4 K (2 at 3.40 and 2 at 3.51 Å)"}, "lowest_mixture_of_other_formulas": [{"formula": "KI", "space_group": "Fm-3m", "share_of_atoms": 0.625, "formation_energy_eV_per_atom": -1.693, "structure_is_from": "the Materials Project"}, {"formula": "NaI", "space_group": "Fm-3m", "share_of_atoms": 0.375, "formation_energy_eV_per_atom": -1.472, "structure_is_from": "the Materials Project"}], "energy_above_that_mixture_meV_per_atom": 13}, "structure": {"cell": {"a": 9.572, "c": 23.625}, "sites": [["K", "3a", 0, 0, 0], ["K", "3b", 0, 0, 0.5], ["K", "9d", 0.5, 0, 0.5], ["Na", "9e", 0.5, 0, 0], ["I", "6c", 0, 0, 0.2578], ["I", "18h", 0.1611, 0.8389, 0.5889]], "relaxed_in": "r²SCAN+rVV10", "before_relaxation": {"source": "a calculated one from the Alexandria database", "space_group": "R-3m", "cell": {"a": 9.773, "c": 24.14}, "sites": [["K", "3a", 0, 0, 0], ["K", "3b", 0, 0, 0.5], ["K", "9d", 0.5, 0, 0.5], ["Na", "9e", 0.5, 0, 0], ["I", "6c", 0, 0, 0.2576], ["I", "18h", 0.1611, 0.8389, 0.589]]}}, "notes_on_the_results": {"notes": ["Through its 6 I, Na shares edges with 4 Na. That count leaves out K.", "The relaxed crystal is itself among the listed phases, one from Alexandria.", "No moments survive from a start with parallel spins.", "The band gap is direct, at Γ."], "on_the_method": {"known_error": "On compounds with a large volume per atom in our tests, it missed measured formation enthalpies by 0.06 eV per atom and volumes by 1.7% on average. Its competing phases and elements may have used any of our builds. Put on one zero, their energies agreed within 0.13 meV per atom in nine of ten, but about one magnetic run in fifty ended in another state."}}, "run_times": {"relaxation_and_ground_state": ["The learned potential PET-MAD, first guess at the structure, which DFT may not use (16 atoms): 13 s on 4 vCPUs (AMD EPYC).", "Our DFT code, r²SCAN+rVV10 single point, 2 runs (16 atoms): 12 s (2×2×2 k-mesh) and 37 s (16 k-points, spin-polarised) on 4 vCPUs (Intel Xeon).", "Our DFT code, r²SCAN+rVV10 relaxation, 2 runs (16 atoms): 17 s (16 k-points, 5 steps) and 19 s (4×4×4 k-mesh, 2 steps) on 16 vCPUs (Intel Xeon).", "Our DFT code, r²SCAN+rVV10 single point with band energies (16 atoms, 16 k-points, bands at 26 k-points): 18 s on 16 vCPUs (Intel Xeon).", "Our DFT code, r²SCAN+rVV10 single point with band energies (16 atoms, 16 k-points, bands at 3 k-points): 20 s on 4 vCPUs (Intel Xeon).", "Our DFT code, r²SCAN+rVV10+SOC single point with band energies, 2 runs (16 atoms, 2×2×2 k-mesh): 13 s (bands at 7 k-points) and 24 s (with a search for the band edges over many further k-points) on 16 vCPUs (Intel Xeon).", "Together these used 30 vCPU-minutes."]}}